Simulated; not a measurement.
{"formula": "PaHCl2", "space_group": "P6_3/mmc", "property": "optical response and colour of a metal", "method": {"name": "r²SCAN+rVV10", "program": "dft", "known_error": "In our tests on 21 metals, its reflectance near 633 nm missed the measured one by 4 percentage points in the median, but by 19 to 28 in copper, TiN and AuAl₂, and in an earlier test by 38 in VN."}, "notes": ["The spectrum is that of independent particles, without local fields or spin–orbit coupling. The free electrons' damping isn't calculated, but taken as 0.1 eV. The transitions between bands are smeared by 0.1 eV, and their lifetimes, which would smooth peaks and dips, are left out.", "A reflectance is a flat surface's at normal incidence, and the colour is that of its mirror reflection in daylight. They and ε are means over polarisations. The film is free-standing and has that mean ε, and the sunlight is AM1.5G. The sphere is far smaller than the wavelength, and a value for a range is a mean over photon energy. The dip is the lowest clear local minimum from 390 to 750 nm, and its place is only rough.", "These are the figures of the magnetic order that is given, and can change much with that order. The plasma energy and colour can be far off if the moments are false. Correlation, which makes the electrons of a narrow f band heavier, is left out, so the real plasma energies are probably lower. Local fields would change ε most for light polarised perpendicular to its layers. r²SCAN+rVV10 misplaces the f levels of Pa, so the transitions from or to them are unreliable.", "The remaining notes are on the crystal's structure and ground state.", "Few compounds of Pa have been made, so a missing competing phase is likelier than usual.", "A partly filled 5f shell has several states in r²SCAN, and a calculation can end in one that is up to 0.1 eV per atom above the lowest, with another gap and another ranking of the magnetic orders. In our tests, r²SCAN's volumes for metals with moments on uranium, plutonium or americium ran from 6% too small to 15% too large.", "The ground state's moments on protactinium are the spins alone, without the orbital moments that spin–orbit coupling brings. The real moments on protactinium, and their order, may be quite different, and in many such metals they vanish.", "DFT can miss strong correlation in the 5f bands of protactinium, so the real states at the Fermi level may be quite different.", "Without a U, r²SCAN+rVV10 can turn an insulating oxide or halide with moments into a metal.", "r²SCAN+rVV10 can give a metal moments that are too large, or that the real one lacks, and can choose the wrong order."], "caution": "Some of these results are doubtful; see the notes after them.", "values": {"unscreened_plasma_energy_of_free_electrons_eV": null, "polarisation_of_plasmon_and_onset": "none, as they are those of the mean ε", "lowest_plasmon_eV": null, "interband_onset_eV": null, "reflectance_percent": {"450 nm": 10, "550 nm": 5, "633 nm": 9, "650 nm": 10}, "permittivity_at_633_nm": {"ε1": 1.8, "ε2": 1.3}, "dip_in_reflectance": {"wavelength_nm": 560, "reflectance_percent": 5}, "interband_ε2": {"0.5 eV": 8.0, "0.75 eV": 11, "1 eV": 18, "1.25 eV": 5.4, "1.5 eV": 2.7, "2 eV": 1.2, "3 eV": 0.62, "5 eV": 0.33}, "colour_CIELAB": {"L*": 31, "a*": 11, "b*": -11, "C*": 15}, "sunlight_absorbed_by_an_opaque_piece_percent": 75, "daylight_through_a_10_nm_film_percent": 93, "width_of_hyperbolic_range_eV": 0.07, "absorption_of_a_small_sphere_in_water_um2_per_um3": {"400 to 700 nm": 5.1, "700 to 1350 nm": 16}, "mean_interband_ε2_from_800_to_2500_nm": 9.7}, "structure": {"cell": {"a": 3.798, "c": 13.306}, "sites": [["Pa", "2b", 0, 0, 0.25], ["H", "2c", "1/3", "2/3", 0.25], ["Cl", "4f", "1/3", "2/3", 0.6088]], "relaxed_in": "r²SCAN+rVV10", "starting_structure": "a calculated one from the Alexandria database"}, "ground_state": {"method": "r²SCAN+rVV10", "program": "dft", "energy_above_hull_meV_per_atom": 0, "magnetic_order": "ferromagnetic", "kind_of_order_is_decided_in_this_method": false}, "notes_on_the_results": {"notes": ["In this method it is a semimetal, whose few free carriers depend on how the Fermi level is smeared. Their plasma energy comes out about 0.3 eV (0.3 across c and 0.0 along c), which is too rough to count as a value, and the plasmon gets none either.", "Up to 8 eV, the mean ε₂ of the transitions between bands has local peaks of 18 at 1.0 eV, 0.69 at 3.2 eV, 0.56 at 4.4 eV and 6.6 at 6.4 eV. It is already over 1 at 0.3 eV, the lowest energy that is looked at, so no onset is given. But it falls under 1 higher up. Counting only energies below 5 eV, it stays there longest from 2.09 eV, and that stretch ends at 5.41 eV.", "At 633 nm, depending on the polarisation, it reflects 8% across c and 11% along c, a contrast of 3 points.", "Between 0.5 and 5 eV, a small sphere of it in water absorbs with its most prominent peak at 1.59 eV, where its cross-section for each volume is 41 μm² per μm³ and ε is −2.4 + 2.3i for the polarisation that absorbs most. The sphere's plasmon needs ε₁ near −3.5 and a small ε₂.", "From 1.55 eV to 1.62 eV the crystal is hyperbolic: ε₁ is negative for one polarisation and positive for another, and in both larger in size than ε₂. The loss matters least at 1.60 eV, where ε is −2.3 + 2.2i across c and 4.6 + 0.71i along c. Its lower end is set by the negative ε₁, and just beyond it ε is −3.0 + 3.1i across c. Its upper end is set by the negative ε₁, and just beyond it ε is −1.8 + 1.9i across c.", "The remaining notes are on the crystal's structure and ground state.", "The magnetic order is undecided, since the lowest states are too close to rank with confidence."]}, "run_times": {"this_property": ["r²SCAN+rVV10 single point with independent-particle optics (8 atoms, 676 k-points, 72 empty bands, k·p interpolation between the k-points, spin-polarised): 13 min on 16 vCPUs (Intel Xeon)."]}}